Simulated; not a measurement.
{"formula": "Fe2HfAl", "space_group": "P4/mmm", "property": "magnetic ground state among collinear orders", "method": {"name": "r²SCAN", "program": "our DFT code", "known_error": "On metals of V to Ni other than oxides and halides in our tests, it told rightly whether a magnet has a net moment or is an antiferromagnet in 82 of 96, made strong magnets' net moments 14% too large on average, and gave moments to 13 of 22 that have no magnetic order. Its competing phases and elements may have used any of our builds. Put on one zero, their energies agreed within 0.13 meV per atom in nine of ten, but about one magnetic run in fifty ended in another state."}, "notes": ["The moments are spins alone, and a site's is that within a sphere whose radius is about 0.4 of its atom's shortest bond.", "The values with spin–orbit coupling rest on a further run, with no atom moved and the spins started along c. All the others leave it out.", "r²SCAN puts the magnetic metals Cr, Fe and Co too low in energy beside many of their compounds, so one that has been made can seem unstable, most of all where that element is among its competing phases.", "Plain r²SCAN's moments in the antiferromagnetic metals that we tested were about right where the measured ones are large, but 1 to 2 μB too high where those are about 2 μB or less. Plain r²SCAN also gives moments, small or large, to many metals that have no magnetic order."], "caution": "Some of these results are doubtful; see the notes after them.", "values": {"magnetic_order": "antiferromagnetic", "kind_of_order_is_decided_in_this_method": true, "net_moment_μB_per_formula_unit": 0.0, "site_moments_μB": {"Fe": [2.12, -2.12]}, "with_spin_orbit": {"sizes_of_spin_moments_μB": {"Fe": 2.12}}, "without_it_on_the_same_k_points": {"sizes_of_spin_moments_μB": {"Fe": 2.12}}, "list_of_orders": [{"order": "the ground state's order (spins opposed in none of the Fe–Fe pairs at 3.04 Å and all at 3.11 Å)", "energy_meV_per_magnetic_atom": -109}, {"order": "spins opposed in all of the Fe–Fe pairs at 3.04 Å and none at 3.11 Å", "energy_meV_per_magnetic_atom": -39}, {"order": "spins opposed in half of the Fe–Fe pairs at 3.04 Å and none at 3.11 Å", "energy_meV_per_magnetic_atom": -28}, {"order": "parallel spins", "energy_meV_per_magnetic_atom": 0}]}, "structure": {"cell": {"a": 4.297, "c": 3.109}, "sites": [["Fe", "2e", 0, 0.5, 0.5], ["Hf", "1a", 0, 0, 0], ["Al", "1c", 0.5, 0.5, 0]], "relaxed_in": "r²SCAN", "starting_structure": "a calculated one from the Alexandria database"}, "ground_state": {"method": "r²SCAN", "program": "our DFT code", "energy_above_hull_meV_per_atom": 152}, "repeats": [{"of": "relaxation and ground state", "report": ["VASP relaxed Fe₂HfAl again in r²SCAN, from our DFT code's structure but with its own starting spins, with VASP's own PAW files and energies of the elements. Our DFT code's values are in brackets.", "It has space group P4/mmm, with a = 4.288 Å (4.297 Å), c = 3.110 Å (3.109 Å).", "Formation energy: −0.183 eV per atom (−0.175).", "Volume: 14.30 Å³ per atom (14.35).", "Gap: 0.00 eV (0.00).", "Net moment: 0.00 μB per formula unit (0.00).", "Largest site moment: 2.11 μB (2.12).", "Magnetism: antiferromagnetic, with no net moment. Spins are parallel out to 3.03 Å, and opposed in all of the Fe–Fe pairs at 3.11 Å and in none at 4.29 Å. The spins form alternating (001) layers, 3.1 Å apart. The moments within atomic spheres, whose radii are about 0.4 of each atom's shortest bond and so grow with it, are Fe ±2.11 μB.", "This is the lowest state found from 16 collinear starts. On the structure relaxed from parallel spins, rougher runs with fewer k-points give the states these energies in meV per Fe, by the share of Fe–Fe pairs that are opposed: this order (none at 3.04 Å, all at 3.13 Å and none at 4.30 Å), −106; all at 3.04 Å, none at 3.13 Å and none at 4.30 Å, −37; half at 3.04 Å, none at 3.13 Å and all at 4.30 Å, −23; half at 3.04 Å, none at 3.13 Å and half at 4.30 Å, −13.6; parallel, 0. With each relaxed and with the full k-points, this state lies 109 meV per Fe below parallel spins. The list leaves out further states, from +1.5 up."], "run_times": {"this_calculation": ["VASP, r²SCAN single point, 19 runs (light settings): from 63 s (4 atoms, 512 k-points) to 42 min (8 atoms, 256 k-points, spin-polarised) on 4 vCPUs, summing to 2.9 h.", "VASP, r²SCAN single point (8 atoms, 392 k-points, spin-polarised): 4.7 min on 16 vCPUs (AMD EPYC).", "The learned potential PET-OMat, finite-difference Hessian to precondition DFT's relaxation, 5 runs: from 10 s to 15 s (both of those: 8 atoms) on 4 vCPUs (Intel Xeon), summing to 61 s.", "VASP, r²SCAN relaxation (4 atoms, 320 k-points, spin-polarised, 2 steps): 4.3 min on 4 vCPUs (AMD EPYC).", "VASP, r²SCAN relaxation, 4 runs (spin-polarised): from 8.4 min (8 atoms, 392 k-points, 2 steps) to 11 min (4 atoms, 1,944 k-points, 3 steps) on 16 vCPUs (AMD EPYC), summing to 40 min.", "VASP, r²SCAN single point with band energies (8 atoms, 392 k-points, bands at 100 k-points, spin-polarised): 8.8 min on 16 vCPUs (AMD EPYC).", "Together these used 26 vCPU-hours."]}}], "notes_on_the_results": {"notes": ["By their coarse meshes of k-points, the list's energies can be several meV off.", "Spins are parallel out to 3.04 Å, and opposed in all of the Fe–Fe pairs at 3.11 Å and in none at 4.30 Å. The spins form alternating (001) layers, 3.1 Å apart.", "This is the lowest state found from 21 collinear starts. The list's distances and energies, per Fe, are from rougher runs with fewer k-points, on one structure close to the final one. With the two compared states relaxed and with the full k-points, this state lies 109 meV per Fe below parallel spins. The list leaves out further states, from +28 up."]}}